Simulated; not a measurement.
{"formula": "Rb3NdTb2Se6", "space_group": "C2/m", "property": "refractive index and optical absorption", "method": {"name": "r²SCAN+rVV10 by independent particles, moved to HSE06's gap, without excitons, local fields, phonons or spin–orbit coupling", "program": "our DFT code", "known_error": "We have no test with 4f electrons held in the core, and in our tests on 54 other crystals with direct gaps over 1.2 eV, it missed the refractive index measured below the gap by 3% on average."}, "notes": ["The 4f electrons of Nd and Tb are held in the core, so every transition from or to them is missing, and the real crystal can absorb light below these onsets.", "The onsets share the error of HSE06's gap. In our tests on six semiconductors with 4f electrons in the core, HSE06's gap was narrower than the measured one, mostly an edge of absorption, by 0.35 eV on average and by up to 0.6.", "Coordinates of k are in the reciprocal axes of the conventional cell.", "The remaining notes are on the crystal's structure and ground state.", "Nd and Tb are calculated as trivalent, with their 4f electrons held in the core, so those moments and levels are left out. Their PAW files are pslibrary's, regenerated with an added f projector that was set by agreement with VASP.", "The gap in r²SCAN+rVV10 is usually too narrow, but the 4f levels that are left out, above all Pr's and Tb's, can really lie inside a wide gap, and make the real one narrower still."], "values": {"refractive_index_at_long_wavelengths": 2.27, "electronic_permittivity": 5.16, "refractive_index_at_589_nm": 2.42, "refractive_index_at_589_nm_by_polarisation": {"perpendicular to the ab plane": 2.31, "along b": 2.47, "along a": 2.47}, "birefringence_at_long_wavelengths": 0.115, "birefringence_at_589_nm": 0.161, "abbe_number": 11, "onset_of_direct_absorption_at_1_per_μm_eV": 3.35, "onset_above_band_gap_eV": 0.68, "onset_of_direct_absorption_at_10_per_μm_eV": 3.46, "direct_absorption_at_589_nm_per_μm": 0, "efficiency_of_an_ideal_solar_cell_0.5_μm_thick_by_direct_absorption_percent": 1.6}, "structure": {"cell": {"a": 7.362, "b": 12.751, "c": 8.276, "beta": 107.26}, "sites": [["Rb", "2a", 0, 0, 0], ["Rb", "4g", 0, 0.335, 0], ["Nd", "2d", 0, 0.5, 0.5], ["Tb", "4h", 0, 0.1669, 0.5], ["Se", "4i", 0.2259, 0, 0.6995], ["Se", "8j", 0.2371, 0.3297, 0.7002]], "relaxed_in": "r²SCAN+rVV10", "starting_structure": "a calculated one from the Alexandria database"}, "ground_state": {"method": "r²SCAN+rVV10", "program": "our DFT code", "energy_above_hull_meV_per_atom": 2, "magnetic_order_without_4f_moments": "none"}, "notes_on_the_results": {"notes": ["Every transition is moved up by 0.52 eV, which makes the least direct gap 3.14 eV, as in HSE06. The band gap in HSE06 is 2.67 eV, and without phonons nothing is absorbed between the two.", "The transition across r²SCAN+rVV10's least direct gap, at a point near k = (0.5, 0.39, −0.47), is forbidden or nearly so: its Kane energy 2|p|²/m is under 0.01 eV. The first transition at that point whose mean Kane energy is 1 eV or more lies 0.25 eV higher.", "The polarisations' onsets lie close together: their spread, from where one reaches 1 per μm to where all do, is 0.06 eV.", "Up to 10 eV, the mean ε₂, smoothed by 0.1 eV, has peaks of 8.5 at 4.0 eV and 7.9 at 6.6 eV.", "Sunlight (AM1.5G) offers 4.3 mA/cm² above the band gap of 2.67 eV, of which a film 500 nm thick on a mirror, with no reflection at its front, absorbs 0.7 by direct transitions. With only the radiative loss of a perfect absorber with that gap, a film's efficiency would be 1.6%. With so indirect a gap a real film also absorbs with a phonon's help, as silicon does, and could be far more efficient."]}, "run_times": {"this_property": ["Our DFT code, HSE06 single point with band energies (12 atoms, 3×3×3 k-mesh, bands at 6 k-points): 3.5 min on 16 vCPUs (Intel Xeon).", "Our DFT code, r²SCAN+rVV10 single point with independent-particle optics (12 atoms, 48 k-points, 158 bands, k·p interpolation between the k-points): 2.6 min on 4 vCPUs (Intel Xeon).", "Our DFT code, r²SCAN+rVV10 single point with independent-particle optics (12 atoms, 48 k-points, 1 k-point for the optics, 43 empty bands): 45 s on 4 vCPUs (Intel Xeon).", "Together these used 69 vCPU-minutes."]}}